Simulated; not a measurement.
{"formula": "Nb2AlC", "space_group": "P6_3/mmc", "property": "dilute substitutional solute", "of": {"solute": "O", "on_the_site_of": "C"}, "method": {"name": "r²SCAN supercell, relaxed in a fixed cell and corrected for its strain", "program": "dft", "known_error": "In pure non-magnetic metals, plain r²SCAN missed 22 measured heats of solution by 0.13 eV on average and up to 0.5, 32 changes of volume by 0.6 Å³ and up to 3.8, with transition metals' the worst, and 18 bindings with a vacancy by 0.07 eV and up to 0.2, and all three heats at saturation were 0.3 to 0.7 eV too high; no compound was checked."}, "notes": ["One atom of O took the place of one of C in a supercell of 72 atoms that repeats every 9.3 Å, and the atoms were relaxed in the fixed cell.", "Only the kinds of vacancy beside the solute were calculated, and the host's commonest may be another."], "values": {"replaces": "C", "heat_of_solution_from_its_element_eV": -2.4, "chemical_potential_of_the_replaced_atom_for_that_heat_from_its_element_eV": -1.0, "heat_of_solution_at_saturation_eV": 2.78, "change_of_volume_Å3_per_solute_atom": -0.2, "strongest_binding_with_a_neighbouring_vacancy_that_is_not_rare_at_that_chemical_potential_eV": 0.42, "that_vacancy_is_of": "C"}, "structure": {"cell": {"a": 3.104, "c": 13.954}, "sites": [["Nb", "4f", "1/3", "2/3", 0.5894], ["Al", "2c", "1/3", "2/3", 0.25], ["C", "2a", 0, 0, 0]], "relaxed_in": "r²SCAN", "starting_structure": "a calculated one from the Materials Project"}, "ground_state": {"method": "r²SCAN", "program": "dft", "energy_above_hull_meV_per_atom": 1, "magnetic_order": "none"}, "notes_on_the_results": {"notes": ["Its heat of solution on C is −2.40 eV, counted from O₂ molecules, so dissolving it gives off heat. That is for the growth of the host that favours the solute most, with a chemical potential, counted from the element at 0 K, of −1.00 eV for C, in equilibrium with solid NbAl₃ from the Materials Project, solid Nb₆C₅ from the Materials Project and solid Nb₃Al₂C from the Materials Project. At saturation the heat on C is 2.78 eV, with chemical potentials, counted from the elements at 0 K, of −5.19 eV for O and −1.00 eV for C, in equilibrium with solid NbAl₃ from the Materials Project, solid Nb₆C₅ from the Materials Project, solid Nb₃Al₂C from the Materials Project and solid Al₂O₃ from the Materials Project. The higher the heat at saturation, the less dissolves there. The other elements' sites weren't calculated, and may be cheaper.", "Relaxing moves the nearest atoms: 6 Nb by 0.03 Å outwards. The O stays on the site, and as nearest neighbours has 6 Nb at 2.22 Å. By the cell's stress and the host's bulk modulus, each atom of O would hardly change the crystal's volume, by −0.2 Å³. This state has no moments, and no run started with one on the solute.", "Its binding energy with a vacancy of C at 3.10 Å is 0.42 eV, so they attract. There the O, which is on C, moves 0.02 Å away from the empty site. With other neighbours it is 1.46 eV for Nb at 2.18 Å. Each is counted from the solute and the vacancy in cells of their own, with every cell corrected for its strain. A lone vacancy takes 1.47 eV on C and 3.54 eV on Nb, in the growth for which the heat of solution is given. A kind that takes over 0.3 eV more than the cheapest is rare, and its binding doesn't count.", "No site between the atoms was calculated. Each cell was relaxed again after the O, or a lone vacancy's neighbour, had been pushed 0.3 Å off its place, so that no symmetry could hold it. That gained no more than 0.02 eV. A lower form may still have been missed. Zero-point motion and the entropy of vibrations are left out."]}, "run_times": {"this_property": ["Choice of a supercell: 4 s on 16 vCPUs (AMD EPYC).", "r²SCAN single point (8 atoms, 2,205 k-points): 12 s on 4 vCPUs (AMD EPYC).", "r²SCAN single point, 2 runs (8 atoms, 2,205 k-points): 15 to 16 s each on 4 vCPUs (AMD EPYC).", "r²SCAN single point, 10 runs: from 24 s (71 atoms, 18 k-points, spin-polarised) to 4.0 min (71 atoms, 245 k-points) on 16 vCPUs (AMD EPYC), summing to 15 min.", "r²SCAN relaxation in a fixed cell, 15 runs (18 k-points): from 18 s (72 atoms, 4 steps) to 66 s (71 atoms, 6 steps) on 16 vCPUs (AMD EPYC), summing to 9.8 min.", "Together these used 6.7 vCPU-hours.", "Its runs, timed or not, include those on the perfect crystal, but not any shared ones behind its elements' energies and its competing phases."]}}